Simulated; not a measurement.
{"step": "SiH3N(CH3)2* → SiH2N(CH3)2* + H*", "face": "Mo₃Si(110)", "about": "Part of a network of reactions for the thermal atomic layer deposition of Mo3Si on itself. The slab was cut from the crystal at rev-vdW-DF2's lattice (a = 4.891 Å), and is 6.7 Å thick, with its lowest 44% of atoms held and Si outermost. In rev-vdW-DF2 it had the lowest surface energy of 15 endings of 5 low-index faces that aren't polar, each in its smallest cell, at chemical potentials midway between those of the film's equilibria with its two neighbouring solids. In rev-vdW-DF2's tests of this slab with Cl, CO and an adatom, a finer k-mesh than the energies' moved an energy of adsorption by up to 0.008 eV (0.5%), a wider cell (where the site was the same) by 0.005 eV (0.3%), and more held layers by 0.05 eV (3.1%), where the percentages are of those energies' mean size.", "method": "Plane-wave PAW DFT in our DFT code. rev-vdW-DF2 made the structures and vibrations, from starts that learned potentials proposed, and r²SCAN+rVV10, optB88-vdW and RPBE are single points on those structures. optB88-vdW is close kin to rev-vdW-DF2, so their agreement shows little, and RPBE has no dispersion, so it binds large fragments too weakly. A star marks what is adsorbed. Each fragment is alone in its cell on a clean face, where a film that grows is crowded and rough. Energies are electronic, with no zero-point energy unless they say so. The slab is Mo48Si24, with its lowest 32 atoms held, in a cell of 1.35 nm² by 22.5 Å, with a dipole correction. Its k-mesh is 2×2 shifted for structures and 3×3 shifted for energies, which are extrapolated from a Gaussian smearing of 0.2 eV. Each energy had a search for lower electronic states. rev-vdW-DF2's also tested for a magnet, and the other methods have spin only where it found one. Wavenumbers are with the slab held still, so by the reduced mass the stretch of a bond to one of its atoms is too low, by up to about half where that atom is much the lighter. Reactants and products are each at their lowest found, and apart, from runs that aren't among those timed here. For a metal complex that any cycle doses, a whole silane, H2, O2, O3 and N2O, that is only among the forms in which it lands from the gas. Free molecules and solids were relaxed in rev-vdW-DF2 too, in cells and meshes of their own, and each method has one cutoff for them and the slab. Atoms count as bonded within 1.22 times the sum of their covalent radii plus 0.1 Å, and hollows of different stacking aren't told apart.", "search": "The learned potential PET-MAD began 18 scans and 40 guesses with the bonds half made, and refined the lowest, which it also tried at 24 other places. Another learned potential climbed from 32 copies of the lowest tops. DFT tried 1 of the lowest paths, and a lower one may exist. Moves between sites and conformers are taken to be faster than the step. One calculator jumped between all these structures, which is the likely cause of any warning on its trajectory's energy.", "known_errors": ["Against 15 barriers of small molecules on Ru, Rh, Ir and NiAl, derived from measurements (three are those of functionals that match molecular beams, one of them RPBE), the mean absolute error was 0.41 eV (46% of the mean size) in rev-vdW-DF2, 0.50 (55%) in r²SCAN+rVV10, 0.35 (39%) in optB88-vdW and 0.16 (18%) in RPBE. On average rev-vdW-DF2 put the 7 from the gas 0.56 eV (77%) too low, the 5 splittings on the surface 0.29 eV (31%) too low and the 3 recombinations 0.28 eV (22%) too high. In rev-vdW-DF2, 29 differences between them of over 0.2 eV (0.87 on average) were 58% off, and 86% had the right sign. So rev-vdW-DF2 missed our pass mark (0.2 eV and 25%, with differences under 50% off and 85% right in sign). RPBE met it. Trends between faces are barely tested. No measured case had a halogen, a precursor or a large ligand, or was on Mo or a silicide.", "A random 162 steps were searched again on PET-MAD alone, about three times as hard and from another seed. In rev-vdW-DF2 its top was over 0.1 eV lower (about 14% of a typical barrier) in 24, and that much higher in 11. Only 10 of the lower ones were converged saddles that lead to the products, and those were at most 0.5 eV lower.", "As a test of the program alone, VASP made r²SCAN+rVV10 single points on the same structures for 1099 steps of smaller fragments without spin. Its barriers differed from our DFT code's by a mean 0.004 eV (0.6% of their mean size), and by at most 0.03."], "outcome": "The top is a saddle that was converged on DFT's forces, with a negative curvature along its mode. DFT relaxations from its two sides gave the structures before and after it. Those could stop at 0.05 eV/Å, so either may be a shelf and no true minimum.", "top_above_the_reactants_eV": {"rev-vdW-DF2": 0.13, "r²SCAN+rVV10": 0.16, "optB88-vdW": 0.13, "RPBE": 0.13, "range": "0.03 eV, 22% of their mean size (0.03 eV without RPBE)"}, "top_above_the_free_molecule_eV": {"rev-vdW-DF2": -2.13, "r²SCAN+rVV10": -2.3, "optB88-vdW": -1.96, "RPBE": -0.97, "range": "1.33 eV, 72% of their mean size (0.34 eV without RPBE)", "signs": "agree"}, "reaction_energy_eV": {"rev-vdW-DF2": 0.24, "r²SCAN+rVV10": 0.29, "optB88-vdW": 0.26, "RPBE": 0.28, "range": "0.05 eV, 19% of their mean size (0.05 eV without RPBE)", "signs": "agree"}, "rates": {"about": "By transition-state theory, at kT/h over the highest in free energy of the top and the two sides, with no tunnelling, diffusion or count of equivalent paths. Where two fragments meet, a constant is per site, and is to be multiplied by both coverages. The adsorbate's atoms vibrate harmonically on a rigid slab, with imaginary modes and those under 50 cm⁻¹ raised to that, which understates the entropy of what is loosely bound.", "°C": [200, 300, 400], "forward": {"rev-vdW-DF2_zero_point_change_to_the_top_eV": -0.07, "rev-vdW-DF2_prefactor_over_the_top_at_300_°C_per_s": "1.1e+13", "log10_rate_constant_per_s": {"rev-vdW-DF2": [10.7, 11.2, 11.5], "r²SCAN+rVV10": [10.2, 10.8, 11.2], "optB88-vdW": [10.5, 11.0, 11.4], "RPBE": [10.3, 10.9, 11.3], "range": [0.5, 0.4, 0.3], "range_without_RPBE": [0.5, 0.4, 0.3]}}, "backward": "In every method its free energy only falls, so it's at the theory's ceiling of kT/h, about 1e13 per s.", "from_the_gas": {"about": "Of an ideal gas that is trapped at every collision, and then either leaves or takes this step, on 15 sites a nm².", "collisions_per_site_and_s_at_10_Pa": [9300.0, 8500.0, 7800.0], "log10_chance_per_collision": {"rev-vdW-DF2": [0.0, 0.0, 0.0], "r²SCAN+rVV10": [0.0, 0.0, 0.0], "optB88-vdW": [0.0, 0.0, 0.0], "RPBE": [0.0, 0.0, -0.3], "range": [0.0, 0.0, 0.3], "range_without_RPBE": [0.0, 0.0, 0.0]}}}, "in_rev-vdW-DF2": {"apart": {"SiH3N(CH3)2*": "N to 1 Si; Si to 2 Mo and 2 Si; H to 1 Mo (×2)", "SiH2N(CH3)2*": "N to 1 Si; Si to 2 Mo and 2 Si; H to 1 Mo", "H*": "H to 3 Mo"}, "along_the_path": {"before": {"eV_against_the_top_on_the_structures_mesh": -0.14, "parting_Si10–H13_Å": 1.71, "bonded": "N to 1 Si; Si to 2 Mo and 2 Si; H to 1 Mo (×2)"}, "top": {"eV_against_the_top_on_the_structures_mesh": 0.0, "parting_Si10–H13_Å": 2.33, "bonded": "N to 1 Si; Si to 2 Mo and 2 Si; H to 1 Mo (×2)"}, "after": {"eV_against_the_top_on_the_structures_mesh": -0.03, "parting_Si10–H13_Å": 2.71, "bonded": "N to 1 Si; Si to 2 Mo and 2 Si; H to 1 Mo; H to 1 Mo and 1 Si"}}, "at_the_top": {"bonds_to_the_slab_Å": {"N5–Si(s)": [1.97], "Si10–Mo(s)": [2.46, 2.63], "Si10–Si(s)": [2.56, 2.76], "H11–Mo(s)": [1.85], "H13–Mo(s)": [1.79]}, "own_bonds_Å": {"C1–N5": 1.48, "N5–C6": 1.48, "N5–Si10": 1.91, "Si10–H11": 1.67, "Si10–H12": 1.5}, "bader_charge_e": -0.68, "bader_charges_e": {"C1": 0.29, "N5": -1.49, "C6": 0.28, "Si10": 1.6}, "work_function_eV": {"clean": 4.7, "with_it": 4.03}, "d_band_centre_of_the_bonded_atoms_when_clean_eV": -0.28, "largest_move_of_a_slab_atom_Å": 0.18, "wavenumbers_cm-1": "465i 96 108 149 197 213 226 240 316 327 365 433 509 524 614 709 744 882 1010 1072 1107 1143 1204 1253 1378 1405 1422 1429 1442 1446 1479 1579 2107 2913 2921 2987 2989 2998 3030", "structure_Å": "C1 0.00 0.00 2.62; H2 1.03 0.40 2.59; H3 -0.33 -0.08 3.67; H4 -0.65 0.69 2.07; N5 -0.03 -1.34 1.98; C6 0.88 -2.25 2.69; H7 0.88 -3.24 2.20; H8 1.91 -1.85 2.67; H9 0.56 -2.37 3.74; Si10 -1.75 -2.05 1.56; H11 -2.39 -0.51 1.34; H12 -2.37 -2.26 2.91; H13 -1.06 -4.24 1.17; Si(s) 0.17 -1.35 0.02; Mo(s) -1.48 -3.50 -0.40; Mo(s) -2.31 -0.52 -0.50; Si(s) -3.92 -2.71 -0.01"}}, "notes": ["In rev-vdW-DF2, r²SCAN+rVV10, optB88-vdW, RPBE the top lies below the reactants or the products, so the barrier is only the rise to the higher of those."], "run_times": ["a search for a fragment's poses with the learned potential PET-MAD (85 atoms): 787 s on 16 vCPUs (AMD EPYC).", "a search for a step's saddles with the learned potential PET-MAD (85 atoms): 1,006 s on 16 vCPUs (AMD EPYC).", "rev-vdW-DF2 search for a saddle and its ends in our DFT code, with the learned potential PET-MAD choosing the steps (85 atoms): 236 s on 16 vCPUs (AMD EPYC).", "rev-vdW-DF2 relaxation of a slab in our DFT code (72 atoms): 31 s on 16 vCPUs (AMD EPYC).", "rev-vdW-DF2 single point on a slab in our DFT code, with a search for lower electronic states, 3 runs (72 to 85 atoms): 19 to 263 s each on 16 vCPUs (AMD EPYC).", "r²SCAN+rVV10 single point on a slab in our DFT code, with a search for lower electronic states, 2 runs (72 to 85 atoms): 95 to 211 s each on 16 vCPUs (AMD EPYC, Intel Xeon).", "optB88-vdW single point on a slab in our DFT code, with a search for lower electronic states, 2 runs (72 to 85 atoms): 30 to 47 s each on 16 vCPUs (AMD EPYC).", "RPBE single point on a slab in our DFT code, with a search for lower electronic states, 2 runs (72 to 85 atoms): 39 to 43 s each on 16 vCPUs (AMD EPYC).", "searches for saddles and their ends with a learned potential, and not DFT (85 atoms): 25 s on one shared H100.", "rev-vdW-DF2 force constants of an adsorbate by finite differences in our DFT code, 3 runs (85 atoms): 304 to 1,688 s each on 16 vCPUs (AMD EPYC, Intel Xeon)."]}